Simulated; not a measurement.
{"formula": "SrLaBi", "space_group": "P4/nmm", "property": "electric field gradients and quadrupole couplings", "method": {"name": "r²SCAN+rVV10", "program": "dft", "known_error": "In our tests on 74 crystals, none a known magnet or with a U, 83 quadrupole couplings lay typically 10% from the measured ones, but small ones can be far off, and in four salts with nearly degenerate d orbitals Fe's Mössbauer splittings were mostly 1.6 to 3 times too large."}, "notes": ["The gradients are for atoms at rest. Vzz is the tensor's principal value of largest size. A coupling is the size of eQVzz/h, for the isotope's tabulated quadrupole moment Q (Stone, IAEA, INDC(NDS)-0833, 2021, and for Bi arXiv:2503.19488). The gradients are calculated with harder PAW data than usual, which can change the gradients at elements other than Bi by about a tenth.", "Spin–orbit coupling is left out, which can move the gradients at and beside Bi. In our tests it moved some heavy elements' by next to nothing, and Bi's in Bi₂Se₃ by over half.", "The gradients are those of the magnetic state, whose order, uneven filling of the orbitals or slight distortion can give a site a gradient or an asymmetry that the structure's symmetry forbids. Where it makes a site's atoms differ, the largest is given. An NQR line leaves out the hyperfine field of that order, which would split it."], "caution": "Some of these results are doubtful; see the notes after them.", "structure": {"origin_choice": 2, "cell": {"a": 4.825, "c": 9.298}, "sites": [["Sr", "2c", 0.25, 0.25, 0.3539], ["La", "2a", 0.75, 0.25, 0], ["Bi", "2c", 0.25, 0.25, 0.7266]], "relaxed_in": "r²SCAN+rVV10", "starting_structure": "a calculated one from the Alexandria database"}, "values": {"sites": {"Sr": {"Vzz_1e21_V_per_m2": -1.26, "asymmetry": 0.0, "isotope": "87Sr", "quadrupole_coupling_size_MHz": 9.29, "highest_NQR_line_MHz": 1.55}, "La": {"Vzz_1e21_V_per_m2": -14.0, "asymmetry": 0.0, "isotope": "139La", "quadrupole_coupling_size_MHz": 69.5, "highest_NQR_line_MHz": 14.9}, "Bi": {"Vzz_1e21_V_per_m2": 3.39, "asymmetry": 0.0, "Vzz_axis": "along c (towards a neighbouring Sr)", "isotope": "209Bi", "quadrupole_coupling_size_MHz": 34.6, "highest_NQR_line_MHz": 5.76}}}, "ground_state": {"method": "r²SCAN+rVV10", "program": "dft", "energy_above_hull_meV_per_atom": 35, "magnetic_order": "ferromagnetic", "kind_of_order_is_decided_in_this_method": false}, "notes_on_the_results": {"notes": ["At Sr and La, a coarser mesh of k-points may change the gradient by up to a quarter, or by 0.04 × 10²¹ V/m² where it is small.", "The remaining notes are on the crystal's structure and ground state.", "The magnetic order is undecided, since a rougher run with opposed spins, which are slight within the atomic spheres, ended near or below parallel spins and wasn't followed up. DFT often gives a metal weak moments that the real one lacks, so this one's may not be real."]}, "run_times": {"this_property": ["r²SCAN+rVV10 single point with electric field gradients, 2 runs (6 atoms, spin-polarised, 800 eV cutoff): 2.0 min (968 k-points) and 8.8 min (1,728 k-points) on 16 vCPUs (Intel Xeon).", "r²SCAN+rVV10 single point (6 atoms, 400 k-points, spin-polarised): 6.8 min on 4 vCPUs (Intel Xeon).", "Together these used 3.4 vCPU-hours."]}}